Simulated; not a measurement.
{"formula": "Pr5Ni19", "space_group": "R-3m", "property": "relaxed structure and formation energy", "method": {"name": "r²SCAN", "program": "our DFT code", "known_error": "On magnetic metals in our tests, it missed measured formation enthalpies by 0.08 eV per atom and volumes by 2% on average. Its competing phases and elements may have used any of our builds. Put on one zero, their energies agreed within 0.13 meV per atom in nine of ten, but about one magnetic run in fifty ended in another state."}, "notes": ["A learned potential took the relaxation's first steps, and DFT finished it. No distortion of lower symmetry was looked for, except any that an order of spins or orbitals brings, so the crystal may be unstable against one.", "The hull is built from a list of measured and predicted phases of these elements, in the same method. Most of those were relaxed by a learned potential and then loosely by DFT, which in a few left the potential's cell as it was.", "The states at the Fermi level are averaged over about 0.1 eV.", "A label such as Pr1 counts that element's sites, in the structure's order.", "The formation energy is relative to double hcp Pr and ferromagnetic fcc Ni.", "Our list of phases has no other structure of this formula, so none was compared.", "Pr is calculated as trivalent, with its 4f electrons held in the core, so their moment and levels are left out. Its PAW file is pslibrary's, regenerated with an added f projector that was set by agreement with VASP.", "Holding 4f in the core leaves false steps in formation energy from one lanthanide to the next. The energy above the hull mostly cancels these steps. A frozen 4f shell overstates the lanthanides' contraction.", "r²SCAN can give a metal moments that are too large, or that the real one lacks, and can choose the wrong order."], "caution": "Some of these results are doubtful; see the notes after them.", "structure": {"cell": {"a": 4.98, "c": 48.286}, "sites": [["Pr", "3a", 0, 0, 0], ["Pr", "6c", 0, 0, 0.0782], ["Pr", "6c", 0, 0, 0.1514], ["Ni", "3b", 0, 0, 0.5], ["Ni", "6c", 0, 0, 0.2515], ["Ni", "6c", 0, 0, 0.3333], ["Ni", "6c", 0, 0, 0.4148], ["Ni", "18h", 0.1666, 0.8334, 0.2927], ["Ni", "18h", 0.166, 0.834, 0.4554]], "relaxed_in": "r²SCAN", "before_relaxation": {"source": "a calculated one from the Materials Project", "space_group": "R-3m", "cell": {"a": 5.025, "c": 48.602}, "sites": [["Pr", "3a", 0, 0, 0], ["Pr", "6c", 0, 0, 0.0782], ["Pr", "6c", 0, 0, 0.1517], ["Ni", "3b", 0, 0, 0.5], ["Ni", "6c", 0, 0, 0.2511], ["Ni", "6c", 0, 0, 0.3333], ["Ni", "6c", 0, 0, 0.4152], ["Ni", "18h", 0.1664, 0.8336, 0.2927], ["Ni", "18h", 0.1661, 0.8339, 0.4562]]}}, "values": {"formation_energy_eV_per_atom": -0.229, "energy_above_hull_meV_per_atom": 0, "band_gap_eV": 0.0, "states_at_fermi_level_per_eV_per_atom": 0.7, "unenhanced_sommerfeld_coefficient_mJ_per_K2_per_mol_of_atoms": 1.65, "density_g_per_cm3": 8.74, "volume_Å3_per_atom": 14.41, "magnetic_order_without_4f_moments": "ferromagnetic", "kind_of_order_is_decided_in_this_method": false, "net_moment_without_4f_moments_μB_per_formula_unit": 5.05, "dimensions_of_bonding": 3, "is_polar": false, "nearest_neighbours_Å": {"Ni–Ni": 2.42, "Pr–Ni": 2.86}, "neighbours": {"Pr1 and Pr2": "18 Ni at 2.88 to 3.27 Å and 2 Pr at 3.54 to 3.77 Å", "Pr3": "12 Ni (6 at 2.86, 3 at 2.97 and 3 at 3.23 Å) and 4 Pr (3 at 3.23 and 1 at 3.54 Å)", "Ni1": "6 Ni at 2.59 Å and 6 Pr at 2.97 Å [icosahedron]", "Ni2, Ni3 and Ni4": "9 Ni (6 at 2.42 to 2.46 and 3 at 2.88 Å) and 3 Pr at 2.88 Å", "Ni5": "8 Ni at 2.43 to 2.49 Å and 4 Pr (2 at 3.08 and 2 at 3.17 Å) [icosahedron]", "Ni6": "7 Ni at 2.42 to 2.59 Å and 5 Pr (2 at 2.86, 1 at 3.23 and 2 at 3.27 Å) [icosahedron]"}, "lowest_mixture_of_other_formulas": [{"formula": "Pr2Ni7", "space_group": "R-3m", "share_of_atoms": 0.75, "formation_energy_eV_per_atom": -0.231, "structure_is_from": "the Materials Project"}, {"formula": "PrNi5", "space_group": "P6/mmm", "share_of_atoms": 0.25, "formation_energy_eV_per_atom": -0.221, "structure_is_from": "the Materials Project"}], "energy_above_that_mixture_meV_per_atom": -1}, "notes_on_the_results": {"notes": ["The relaxed crystal is itself among the listed phases, one from the Materials Project, and the Materials Project or the COD lists a sample in its space group.", "The magnetic order is undecided, since the lowest states are too close to rank with confidence."]}, "run_times": {"relaxation_and_ground_state": ["The learned potential PET-OMat, first guess at the structure, which DFT may not use (24 atoms): 8 s on 4 vCPUs (AMD EPYC).", "Our DFT code, r²SCAN single point, 2 runs (24 atoms): 26 s (128 k-points, light settings) and 58 s (49 k-points, spin-polarised) on 4 vCPUs (Intel Xeon).", "Our DFT code, r²SCAN single point, 80 runs (spin-polarised): from 10 s to 2.6 min (both of those: 24 atoms, 128 k-points, light settings) on 16 vCPUs, summing to 83 min.", "Our DFT code, r²SCAN relaxation (24 atoms, 128 k-points, spin-polarised, 4 steps): 25 s on 16 vCPUs (AMD EPYC).", "Our DFT code, r²SCAN single point (24 atoms, 128 k-points, spin-polarised, light settings): 15 min on 16 vCPUs (Intel Xeon).", "Our DFT code, r²SCAN single point with band energies (24 atoms, 338 k-points, bands at 88 k-points, spin-polarised): 72 s on 16 vCPUs (Intel Xeon).", "Together these used 27 vCPU-hours."]}}